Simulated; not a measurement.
{"material": "amorphous Si₅₆Al₂₂Zr₂₂ oxynitride with 22% N", "nominal_atomic_percent": {"Al": 8.14, "N": 13.86, "O": 49.14, "Si": 20.72, "Zr": 8.14}, "how_its_cells_were_made": "The learned potential PET-MAD-S 1.6 cooled 6 melts of about 100 atoms (starting temperature 3900 to 4300 K) at 86 to 95 K/ps, with its pressure corrected to DFT's, to 45% of their starting temperature, and then to 300 K in a few ps. VASP, in r²SCAN+rVV10 without spin, then relaxed each glass's atoms and volume at 0 K. Springs kept the hot anions from pairing. So fast a quench leaves more disorder than a real glass has, and the composition may really crystallise or unmix.", "cell": "Number 1 of 6. One cell's values scatter about the glass's.", "atoms_in_the_cell": {"Al": 8, "N": 14, "O": 49, "Si": 21, "Zr": 8}, "structure": {"method": "A learned potential's quench, last relaxed in r²SCAN+rVV10 by our DFT code.", "cubic_cell_side_angstrom": 10.679, "positions_angstrom": {"Al": [[4.97, 0.74, 3.56], [4.29, 3.84, 4.16], [9.77, 0.53, 7.28], [8.67, 7.6, 3.06], [0.21, 8.4, 1.16], [2.62, 3.92, 8.72], [3.8, 8.89, 3.91], [2.38, 7.3, 6.63]], "N": [[8.11, 0.23, 6.62], [3.7, 10.37, 2.64], [7.58, 9.37, 9.1], [6.46, 6.66, 4.88], [6.43, 8.83, 6.6], [4.77, 7.97, 2.55], [5.13, 2.13, 0.05], [1.54, 9.62, 1.5], [1.43, 3.89, 1.79], [3.94, 7.84, 5.57], [1.32, 1.38, 3.51], [9.79, 2.14, 8.19], [8.27, 8.65, 4.47], [5.52, 3.42, 5.57]], "O": [[4.73, 5.57, 6.84], [3.55, 0.1, 10.1], [10.36, 2.5, 0.15], [8.26, 3.7, 4.61], [2.6, 1.72, 1.39], [6.53, 1.59, 4.13], [10.59, 2.68, 5.67], [1.27, 3.81, 7.63], [6.32, 3.95, 8.26], [2.42, 0.64, 6.58], [2.94, 6.95, 8.23], [1.98, 6.36, 3.05], [8.79, 0.55, 10.29], [4.32, 5.6, 4.17], [10.58, 6.5, 8.54], [8.13, 6.16, 9.03], [1.77, 6.0, 5.69], [2.38, 3.91, 4.13], [7.31, 7.93, 1.8], [6.42, 10.28, 2.95], [10.25, 10.02, 8.46], [5.76, 9.63, 0.57], [1.01, 7.1, 0.28], [4.18, 4.96, 9.48], [10.55, 5.07, 4.17], [7.69, 2.64, 10.16], [9.44, 4.62, 7.15], [5.97, 0.58, 8.28], [8.24, 5.86, 3.07], [3.92, 2.29, 3.37], [10.1, 5.06, 0.17], [4.7, 10.22, 5.01], [6.08, 3.95, 3.17], [3.92, 3.1, 7.6], [10.24, 7.85, 2.59], [2.68, 2.28, 9.49], [2.02, 9.65, 4.33], [9.49, 8.65, 0.04], [9.43, 3.65, 2.28], [1.78, 5.01, 9.91], [4.34, 4.97, 1.65], [9.35, 1.04, 3.86], [8.63, 7.1, 6.66], [3.56, 7.25, 0.07], [6.61, 5.68, 0.59], [5.53, 7.27, 9.16], [1.44, 8.75, 6.7], [0.12, 0.18, 5.76], [4.1, 9.7, 7.61]], "Si": [[9.23, 2.11, 9.78], [7.06, 10.06, 7.61], [10.49, 3.36, 7.19], [4.81, 9.14, 6.3], [7.49, 7.75, 5.66], [4.05, 6.62, 9.3], [5.21, 4.0, 7.08], [9.18, 6.08, 7.78], [9.17, 9.73, 9.59], [2.25, 2.69, 2.78], [3.48, 1.65, 0.09], [10.57, 3.78, 1.12], [0.02, 1.47, 4.61], [1.59, 10.08, 5.9], [9.14, 4.59, 3.56], [6.74, 3.18, 4.45], [4.92, 6.4, 5.44], [6.06, 8.97, 2.07], [2.0, 10.59, 2.83], [0.46, 5.95, 9.95], [1.48, 5.38, 4.25]], "Zr": [[6.55, 0.69, 10.23], [5.95, 5.97, 2.68], [6.0, 4.03, 10.22], [7.88, 10.63, 4.59], [2.57, 5.63, 1.29], [7.2, 7.41, 10.17], [3.45, 9.19, 0.82], [3.72, 0.96, 8.02]]}}, "density": {"method": "The volume that VASP's r²SCAN+rVV10 gave after the learned potential's quench.", "known_error": "It was 4% from the measured density (root mean square) in 45 oxide glasses and dense films.", "g_per_cm3": 3.43}, "thermal_conductivity": {"method": "Calculated by the harmonic theory of Allen and Feldman, in r²SCAN+rVV10 without spin, by our plane-wave PAW DFT code. That relaxed the cell's atoms again at its volume, to 0.003 eV/Å, and found its force constants by perturbation theory, at 500 eV and Γ. They were interpolated to 4×4×4 wavevectors, with the long-ranged forces of the Born charges. A mode's diffusivity sums its couplings to the others by the heat flux, and we gave that sum's delta function a Gaussian's standard deviation of 1.5 meV, which is four spacings of the lower half of the modes. The modes have Bose–Einstein statistics, and the structure is frozen at every temperature. Anharmonicity, the long free paths of sound waves, any electrons' heat and a film's interfaces are left out.", "known_error": "It usually reads low, and it failed its check on films. For about 55 bulk oxide glasses at room temperature, it gave a median 0.8 of the measured value, and 0.65 to 1.1 for eight in ten. About a quarter of those were measured as diffusivities, which we multiplied by our own heat capacities. For 19 oxide and nitride films the median was 0.8 too, but that range was 0.5 to 1.6, and it predicted the changes between one laboratory's films no better than assuming none. In–Zn and In–Ga–Zn oxides read 0.45 to 0.75, and no oxide of Hf or Zr could be checked. Other temperatures are nearly unchecked, and the cold values can be much lower still, as Si₃N₄'s was at 100 K.", "at_300_k_w_per_m_k": 0.966, "along_x_y_and_z_at_300_k_w_per_m_k": [0.941, 1.0, 0.958], "by_temperature_w_per_m_k": {"100 K": 0.432, "150 K": 0.632, "200 K": 0.778, "250 K": 0.886, "300 K": 0.966, "400 K": 1.07, "500 K": 1.14, "600 K": 1.18}}, "dielectric_response": {"method": "Perturbation theory in r²SCAN+rVV10 by our DFT code, on a shifted 2×2×2 mesh, with the ions' part from the harmonic modes at Γ. One soft mode can dominate that part in a cell.", "known_error": "These weren't themselves checked against measurements. In 356 oxide cells both constants were a median 2% above those of a method in VASP, whose static constant erred by about 25% against measured oxides. That one was 1.6 to 1.8 times too high for five of nine films with much La or Zr, and only 0.4 to 0.6 of the four highest measured constants, those of Nb₂O₅, SrTa₂O₆, LaLuO₃ and a bismuth borate.", "electronic_dielectric_constant": 3.33, "static_dielectric_constant": 8.81, "mean_born_charges_e": {"Al": 2.83, "N": -2.31, "O": -1.97, "Si": 3.33, "Zr": 4.52}}, "run_times": ["r²SCAN+rVV10 relaxation, perturbation theory with a field and Allen–Feldman sums in our DFT code (100 atoms): 390 s on 16 vCPUs (AMD EPYC)."]}